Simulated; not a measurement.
{"formula": "SrFeF5", "space_group": "P2_1/c", "property": "band gap", "method": {"name": "HSE06, without phonons or spin–orbit coupling", "program": "dft", "known_error": "In our tests on 44 magnetic insulators of 3d metals, HSE06 missed the measured gap, mostly an edge of absorption, by 0.7 eV on average, and was usually too wide."}, "notes": ["Excitations within a partly filled d shell can absorb light far below this gap.", "Coordinates of k are in the reciprocal axes of the conventional cell.", "The remaining notes are on the crystal's structure and ground state.", "A crystal with this formula and space group has been made, but this one began from another, predicted structure, and needn't have the same arrangement of atoms.", "r²SCAN+U can choose the wrong magnetic order, or give one to a crystal that really has none."], "caution": "The crystal's structure or ground state is in some doubt; see the notes after the results.", "values": {"band_gap_eV": 5.1, "gap_type": "direct", "valence_top_at": "zone-boundary point k = (0.5, 0, −0.5)", "conduction_bottom_at": "zone-boundary point k = (0.5, 0, −0.5)", "least_direct_gap_eV": 5.1, "sizes_of_the_largest_moments_within_atomic_spheres_μB": {"Fe": 4.06, "F": 0.12}}, "structure": {"cell": {"a": 5.674, "b": 10.514, "c": 7.843, "beta": 109.69}, "sites": [["Sr", "4e", 0.0309, 0.0198, 0.2565], ["Fe", "4e", 0.3883, 0.2461, 0.5979], ["F", "4e", 0.1036, 0.1276, 0.5514], ["F", "4e", 0.1483, 0.1159, 0.0083], ["F", "4e", 0.349, 0.2111, 0.337], ["F", "4e", 0.3411, 0.6434, 0.363], ["F", "4e", 0.4046, 0.6039, 0.8191]], "relaxed_in": "r²SCAN+U (U = 2.5 eV on Fe)", "starting_structure": "a guess, made by putting other elements into another crystal's structure, and relaxing or resizing it with learned potentials"}, "ground_state": {"method": "r²SCAN+U", "program": "dft", "energy_above_hull_meV_per_atom": 30, "band_gap_eV": 3.75, "magnetic_order": "antiferromagnetic"}, "notes_on_the_results": {"notes": ["The conduction bands are as low at the zone-boundary point k = (0.5, 0.5, −0.5), to within 0.01 eV.", "The remaining notes are on the crystal's structure and ground state.", "The crystal lies 30 meV per atom above another structure of this formula, a measured one (COD 1525539) in space group P2_1/c too but with its atoms arranged differently."]}, "run_times": {"this_property": ["HSE06 single point with band energies (28 atoms, 12 k-points, bands at 6 k-points, spin-polarised): 85 s on 16 vCPUs (Intel Xeon)."]}}